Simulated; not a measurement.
{"material": "amorphous Zr₀.₆Hf₀.₄O₂ on GaAs", "family": "amorphous insulators on silicon, germanium and other cubic channels", "design": {"channel": "GaAs", "host": "Zr", "guest": "Hf", "share": 0.4, "nitrogen": 0}, "what": "one cell of amorphous Zr₀.₆Hf₀.₄O₂", "formula": "Hf13Zr20O66", "method": "Quenched from the melt with the learned potential PET-MAD, which also gave the vibrations, and relaxed with its cell in r²SCAN (our DFT code). The gap with vibrations is from one snapshot, so its difference from the gap at rest is noisy. A gap is at Γ. It passes over one filled level for every 20 anions, and up to as many empty ones that are spread over fewer than ten atoms. The optical permittivity is from r²SCAN in VASP.", "check_against_measurements": {"summary": "This method failed its check, against internal photoemission from one group on 12 channels and photoemission from seven groups on silicon. Between channels, a change in the insulator's conduction edge over the channel's valence edge was 0.68 eV off (root mean square), where 0.5 was allowed and predicting no change gives 0.70. A change of insulator was 0.69 eV off for electrons, against 0.64, and 0.87 for holes, against 0.92. Without silica, both were about twice as far off as predicting no change. Against internal photoemission, the conduction edges of insulators other than silica lay 0.5 eV too low on silicon, on average, and 0.5 eV too high on germanium. Barriers for holes were 0.7 eV too high on average, and Al₂O₃'s and HfO₂'s on silicon 0.9 to 2.3 eV too high. Nine of the alloy channels weren't compared, SiGe among them. The channel's gap, which the barrier for electrons subtracts, is unchecked, as are the density, the permittivity and the bonds.", "properties": {}}, "caveats": ["By our own rule, a cell is partly crystallised if its cations' strongest Bragg peak is over half a perfect crystal's. Glassy ones have 0.15 to 0.4 of it, and some lie between.", "The hybrid's gaps of these glasses can miss those of real films by about 2 eV either way. Silica's is 9.9 eV against a measured 8.9 (Afanas'ev and Stesmans, 2000)."], "quench_ps": 13.8, "partly_crystallised": false, "density_g_cm3": 6.982, "optical_permittivity_zz": 4.487, "gap_ev": {"r2scan": 4.447, "hse06": 5.57, "dielectric_dependent_pbe0": 6.076, "dielectric_dependent_pbe0_with_vibrations": 5.86}, "cations": {"Hf": {"anions_around": 6.538, "median_bond_angstrom": 2.108}, "Zr": {"anions_around": 6.85, "median_bond_angstrom": 2.142}}, "largest_force_left_ev_angstrom": 0.045, "structure_from_learned_potential": {"lattice_angstrom": [[10.729, 0.0, 0.0], [0.0, 10.729, 0.0], [0.0, 0.0, 10.729]], "sites_fractional": [["Hf", 0.5844, 0.2908, 0.3408], ["Hf", 0.5825, 0.7481, 0.6736], ["Hf", 0.1244, 0.7995, 0.9439], ["Zr", 0.076, 0.1558, 0.9581], ["Zr", 0.632, 0.9998, 0.1794], ["O", 0.7487, 0.3053, 0.6695], ["O", 0.1967, 0.1771, 0.82], ["Hf", 0.6663, 0.4577, 0.77], ["O", 0.9647, 0.7196, 0.2496], ["O", 0.2356, 0.4833, 0.1624], ["O", 0.6965, 0.642, 0.019], ["O", 0.5304, 0.185, 0.488], ["O", 0.4501, 0.118, 0.7825], ["Hf", 0.076, 0.9265, 0.6579], ["O", 0.4286, 0.6392, 0.0543], ["O", 0.2328, 0.4598, 0.8024], ["O", 0.7287, 0.0884, 0.8105], ["O", 0.4898, 0.1274, 0.2504], ["Zr", 0.2476, 0.6502, 0.6778], ["O", 0.7512, 0.4032, 0.3277], ["O", 0.9153, 0.8395, 0.547], ["O", 0.7089, 0.8855, 0.0227], ["Hf", 0.0372, 0.4332, 0.8318], ["O", 0.1344, 0.5974, 0.3826], ["Zr", 0.0315, 0.4531, 0.4881], ["O", 0.8879, 0.0785, 0.0063], ["Zr", 0.73, 0.9297, 0.4551], ["Zr", 0.6075, 0.1579, 0.6675], ["O", 0.0916, 0.5846, 0.9675], ["O", 0.3211, 0.9204, 0.2912], ["O", 0.7547, 0.8003, 0.7562], ["O", 0.5745, 0.3665, 0.1635], ["O", 0.8304, 0.3104, 0.1116], ["O", 0.1371, 0.9749, 0.0333], ["O", 0.8913, 0.5945, 0.4795], ["Zr", 0.3448, 0.2922, 0.7847], ["Zr", 0.8147, 0.751, 0.136], ["O", 0.7707, 0.0793, 0.5648], ["O", 0.9311, 0.2675, 0.8466], ["O", 0.2085, 0.91, 0.7949], ["Zr", 0.2854, 0.5324, 0.9788], ["O", 0.4074, 0.6501, 0.3375], ["O", 0.066, 0.921, 0.3429], ["O", 0.8911, 0.5597, 0.1023], ["Zr", 0.766, 0.2127, 0.9565], ["Zr", 0.0605, 0.5746, 0.1726], ["Zr", 0.1864, 0.1985, 0.5307], ["O", 0.0602, 0.5708, 0.6554], ["Zr", 0.4216, 0.0344, 0.4206], ["O", 0.5444, 0.4565, 0.4368], ["O", 0.0988, 0.3395, 0.9981], ["Hf", 0.7256, 0.4749, 0.119], ["O", 0.5312, 0.334, 0.7379], ["O", 0.0002, 0.7899, 0.7812], ["O", 0.544, 0.9685, 0.5956], ["O", 0.6981, 0.583, 0.6276], ["O", 0.2434, 0.1405, 0.3568], ["Zr", 0.1652, 0.0094, 0.2234], ["Zr", 0.1885, 0.3053, 0.2305], ["O", 0.5535, 0.6163, 0.8113], ["O", 0.6027, 0.1393, 0.0393], ["O", 0.1906, 0.3659, 0.4238], ["O", 0.2873, 0.0238, 0.5701], ["O", 0.0425, 0.1675, 0.2139], ["O", 0.5217, 0.8625, 0.8252], ["Hf", 0.8849, 0.2561, 0.2829], ["Zr", 0.3668, 0.7578, 0.2008], ["Zr", 0.905, 0.1927, 0.6584], ["O", 0.3355, 0.5307, 0.5791], ["O", 0.9402, 0.8151, 0.0041], ["O", 0.0166, 0.4101, 0.2697], ["O", 0.0571, 0.3308, 0.6504], ["O", 0.4975, 0.8657, 0.1152], ["O", 0.3843, 0.3355, 0.284], ["O", 0.971, 0.0338, 0.7831], ["O", 0.1948, 0.7399, 0.1208], ["O", 0.3907, 0.3677, 0.9649], ["O", 0.7268, 0.1511, 0.2968], ["Zr", 0.8826, 0.6688, 0.675], ["Hf", 0.6999, 0.5702, 0.4255], ["Hf", 0.3546, 0.4898, 0.4039], ["Zr", 0.4491, 0.2433, 0.0962], ["O", 0.266, 0.1775, 0.1066], ["O", 0.1585, 0.7826, 0.5642], ["O", 0.6925, 0.3948, 0.9426], ["O", 0.7798, 0.8999, 0.2673], ["O", 0.9329, 0.287, 0.4655], ["O", 0.2733, 0.6938, 0.8649], ["Hf", 0.5574, 0.7484, 0.9681], ["Hf", 0.8411, 0.9273, 0.8785], ["O", 0.6684, 0.7577, 0.495], ["Hf", 0.0333, 0.7579, 0.4187], ["O", 0.8671, 0.5212, 0.7943], ["Zr", 0.3826, 0.9516, 0.7263], ["O", 0.3981, 0.7705, 0.6395], ["O", 0.6998, 0.6329, 0.2537], ["O", 0.3275, 0.278, 0.6051], ["O", 0.0388, 0.0838, 0.5639], ["O", 0.5681, 0.9376, 0.3544]]}, "structure_after_r2scan": {"lattice_angstrom": [[10.905, -0.11, -0.017], [-0.11, 10.629, -0.106], [-0.017, -0.106, 10.675]], "sites_fractional": [["Hf", 0.6016, 0.2805, 0.3426], ["Hf", 0.5812, 0.7491, 0.6746], ["Hf", 0.1205, 0.7989, 0.9448], ["Zr", 0.0773, 0.1541, 0.95], ["Zr", 0.6307, 0.9972, 0.1789], ["O", 0.7501, 0.3044, 0.6749], ["O", 0.1983, 0.1762, 0.8124], ["Hf", 0.6677, 0.458, 0.7727], ["O", 0.9597, 0.7257, 0.2488], ["O", 0.2283, 0.4961, 0.161], ["O", 0.6901, 0.6378, 0.0229], ["O", 0.534, 0.1855, 0.4908], ["O", 0.4505, 0.1215, 0.7855], ["Hf", 0.0773, 0.9316, 0.6613], ["O", 0.4231, 0.6384, 0.0518], ["O", 0.2307, 0.4558, 0.8018], ["O", 0.7277, 0.0837, 0.812], ["O", 0.4942, 0.1294, 0.2524], ["Zr", 0.2444, 0.6566, 0.6775], ["O", 0.7582, 0.4001, 0.3331], ["O", 0.9144, 0.8426, 0.5469], ["O", 0.7084, 0.8836, 0.0219], ["Hf", 0.0359, 0.4387, 0.8273], ["O", 0.1186, 0.6031, 0.3781], ["Zr", 0.0346, 0.4561, 0.485], ["O", 0.8887, 0.0805, 0.0062], ["Zr", 0.7289, 0.9286, 0.4537], ["Zr", 0.6096, 0.1559, 0.6705], ["O", 0.0876, 0.5854, 0.9665], ["O", 0.3256, 0.9176, 0.2903], ["O", 0.7522, 0.8006, 0.7568], ["O", 0.5779, 0.3631, 0.1729], ["O", 0.8286, 0.309, 0.1141], ["O", 0.1315, 0.9776, 0.0266], ["O", 0.8901, 0.5915, 0.4841], ["Zr", 0.3473, 0.2934, 0.7811], ["Zr", 0.8127, 0.7506, 0.1346], ["O", 0.7717, 0.0801, 0.565], ["O", 0.9337, 0.2723, 0.8468], ["O", 0.2094, 0.9069, 0.7943], ["Zr", 0.28, 0.5293, 0.9778], ["O", 0.4022, 0.639, 0.3394], ["O", 0.0745, 0.9271, 0.343], ["O", 0.8879, 0.5588, 0.1017], ["Zr", 0.7666, 0.211, 0.957], ["Zr", 0.0547, 0.5784, 0.1748], ["Zr", 0.1893, 0.1992, 0.5245], ["O", 0.0578, 0.5739, 0.6617], ["Zr", 0.4212, 0.035, 0.4209], ["O", 0.5493, 0.4487, 0.4383], ["O", 0.1065, 0.3371, 0.0036], ["Hf", 0.7253, 0.4727, 0.1217], ["O", 0.5322, 0.3358, 0.735], ["O", 0.9947, 0.7974, 0.7826], ["O", 0.5444, 0.9681, 0.6018], ["O", 0.6978, 0.5824, 0.6288], ["O", 0.2532, 0.1375, 0.3559], ["Zr", 0.1742, 0.0078, 0.2185], ["Zr", 0.1879, 0.3106, 0.215], ["O", 0.5537, 0.6157, 0.8106], ["O", 0.6061, 0.1386, 0.043], ["O", 0.1901, 0.3664, 0.4155], ["O", 0.2913, 0.0264, 0.572], ["O", 0.0484, 0.1645, 0.2163], ["O", 0.5175, 0.8619, 0.8293], ["Hf", 0.8936, 0.2526, 0.2794], ["Zr", 0.3639, 0.7491, 0.2037], ["Zr", 0.907, 0.1961, 0.6552], ["O", 0.3209, 0.5326, 0.5757], ["O", 0.9374, 0.8142, 0.005], ["O", 0.0147, 0.4094, 0.2661], ["O", 0.0574, 0.3344, 0.6482], ["O", 0.4985, 0.8595, 0.1211], ["O", 0.3739, 0.3386, 0.2639], ["O", 0.9709, 0.0393, 0.7839], ["O", 0.1916, 0.7512, 0.1242], ["O", 0.3896, 0.3668, 0.966], ["O", 0.7338, 0.1462, 0.2982], ["Zr", 0.8803, 0.6698, 0.6756], ["Hf", 0.7045, 0.5658, 0.4282], ["Hf", 0.3669, 0.4751, 0.4084], ["Zr", 0.4492, 0.2427, 0.0975], ["O", 0.2685, 0.1705, 0.1033], ["O", 0.1543, 0.7857, 0.5646], ["O", 0.6908, 0.3909, 0.9442], ["O", 0.7768, 0.899, 0.2669], ["O", 0.9331, 0.2872, 0.4644], ["O", 0.2679, 0.6934, 0.8677], ["Hf", 0.5561, 0.7464, 0.9694], ["Hf", 0.8428, 0.9271, 0.8797], ["O", 0.6657, 0.7564, 0.4962], ["Hf", 0.0302, 0.7666, 0.4171], ["O", 0.8661, 0.5238, 0.7954], ["Zr", 0.3832, 0.9518, 0.7279], ["O", 0.3981, 0.7699, 0.6402], ["O", 0.7027, 0.6296, 0.2574], ["O", 0.3295, 0.2852, 0.5983], ["O", 0.0426, 0.0864, 0.5646], ["O", 0.5691, 0.9405, 0.3572]]}, "run_times": ["r²SCAN and HSE06 on the channel's crystal in our DFT code (8 atoms): 46 s on 16 vCPUs (Intel Xeon).", "melt, quench and vibrations of the glass with PET-MAD, 6 runs (99 atoms): 1,718 to 1,877 s each on 4 vCPUs (AMD EPYC).", "r²SCAN relaxation of the glass in our DFT code, 6 runs (99 atoms): 141 to 843 s each on 16 vCPUs (AMD EPYC, Intel Xeon).", "levels of the glass in our DFT code, once with HSE06 and twice with dielectric-dependent PBE0, 6 runs (99 atoms): 269 to 452 s each on 16 vCPUs (AMD EPYC).", "melt and quench of the insulator on the channel with PET-MAD, 10 runs (226 atoms): 507 to 1,978 s each on 16 vCPUs (AMD EPYC, Intel Xeon).", "r²SCAN relaxation of the stack in our DFT code, 10 runs (226 atoms): 268 to 491 s each on 16 vCPUs (AMD EPYC, Intel Xeon)."]}